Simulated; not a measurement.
{"formula": "Ta4Cr3Fe", "space_group": "Pmmm", "property": "Bader charges", "method": {"name": "r²SCAN, with Bader's analysis of the density", "program": "our DFT code", "known_error": "In our tests on over 100 crystals, our DFT code's and VASP's mean charges of an element differed by 0.01 e in the median, and by about 0.3 e at most, in perchlorates, where our DFT code's match a calculation with all the electrons."}, "notes": ["Sites are numbered by element in the order of the structure's list, and are given only where an element's atoms differ by 0.05 e or more.", "A Bader charge is not an oxidation state: in a salt it's usually smaller, and in an alloy it also counts how the atoms share the space.", "Our own script averages the atoms' charges, and gives any maximum of the density on a bond between two like atoms of a non-metal or metalloid to those atoms.", "Electrons between the atoms, as in an electride, count as an atom's unless the density has a maximum there.", "The values leave out spin–orbit coupling.", "The remaining notes are on the crystal's structure and ground state.", "r²SCAN puts the magnetic metals Cr, Fe and Co too low in energy beside many of their compounds, so one that has been made can seem unstable, most of all where that element is among its competing phases.", "r²SCAN can give a metal moments that are too large, or that the real one lacks, and can choose the wrong order."], "values": {"mean_charges_e": {"Ta": 0.46, "Cr": -0.29, "Fe": -0.98}, "charges_of_unlike_sites_e": {"Ta1": 0.35, "Ta2": 0.58, "Ta3": 0.46}, "mean_basin_volumes_Å3": {"Ta": 15.7, "Cr": 13.1, "Fe": 14.6}}, "structure": {"cell": {"a": 3.083, "b": 4.355, "c": 8.689}, "sites": [["Ta", "1a", 0, 0, 0], ["Ta", "1c", 0, 0, 0.5], ["Ta", "2r", 0, 0.5, 0.2529], ["Cr", "1f", 0.5, 0.5, 0], ["Cr", "2s", 0.5, 0, 0.2518], ["Fe", "1h", 0.5, 0.5, 0.5]], "relaxed_in": "r²SCAN", "starting_structure": "a calculated one from the Alexandria database"}, "ground_state": {"method": "r²SCAN", "program": "our DFT code", "energy_above_hull_meV_per_atom": 68, "magnetic_order": "ferrimagnetic"}, "run_times": {"this_property": ["Our DFT code, r²SCAN single point with Bader charges (8 atoms, 704 k-points, spin-polarised): 31 s on 16 vCPUs (AMD EPYC)."]}}